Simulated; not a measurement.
{"formula": "Y3ScMg4", "space_group": "P4/mmm", "property": "plasma frequency and Fermi velocity", "method": {"name": "r²SCAN", "program": "The DFT code and BoltzTraP2 26.3.1", "known_error": "In our tests on 28 metals, its plasma frequencies missed the measured ones by 13% in the median and were mostly too high, most of all in the magnets Fe and FeSn, at 1.7 and 2.6 times the measured."}, "notes": ["BoltzTraP2 interpolated the bands from 1634 irreducible k-points. The sums over the Fermi surface are at 300 K, without spin–orbit coupling. The plasma frequency is Drude's, unscreened. All electrons are taken to have one mean free path λ, which isn't calculated. Correlations that make electrons heavier are left out.", "These are the figures of the magnetic order that is given, and can change much with that order."], "caution": "The crystal's structure or ground state is in some doubt; see the notes after the results.", "structure": {"cell": {"a": 3.736, "c": 15.262}, "sites": [["Y", "1a", 0, 0, 0], ["Y", "2g", 0, 0, 0.2577], ["Sc", "1b", 0, 0, 0.5], ["Mg", "2h", 0.5, 0.5, 0.1288], ["Mg", "2h", 0.5, 0.5, 0.3882]], "relaxed_in": "r²SCAN", "starting_structure": "a calculated one from the Alexandria database"}, "values": {"plasma_frequency_eV": 3.5, "rms_fermi_velocity_1e5_m_per_s": 3.87, "resistivity_times_mean_free_path_1e-16_ohm_m2": 17.0, "lowest_plasma_frequency_eV": 3.48, "highest_plasma_frequency_eV": 3.5, "resistivity_times_mean_free_path_along_best_axis_1e-16_ohm_m2": 16.8, "resistivity_times_mean_free_path_along_worst_axis_1e-16_ohm_m2": 17.5, "spin_polarisation_of_current_percent": 16}, "ground_state": {"method": "r²SCAN", "program": "dft", "energy_above_hull_meV_per_atom": 7, "magnetic_order": "ferromagnetic", "kind_of_order_is_decided_in_this_method": false}, "notes_on_the_results": {"notes": ["The plasma frequency is 3.50 eV in the ab plane and 3.48 along c, with a root mean square of 3.50.", "The resistivity times λ is 16.8 × 10⁻¹⁶ Ω m² in the ab plane and 17.5 along c, with a harmonic mean of 17.0.", "The mean plasma frequency is 2.67 eV for the majority spin and 2.26 eV for the minority spin, which add in squares. In these sums the two spins have 0.47 and 0.36 states per eV and atom, with root-mean-square velocities of 3.91 and 3.81 × 10⁵ m/s. With one relaxation time, the current's spin polarisation is 16%, in favour of the majority spin.", "The remaining notes are on the crystal's structure and ground state.", "The magnetic order is undecided, since the lowest states are too close to rank with confidence. DFT often gives a metal weak moments that the real one lacks, so this one's may not be real."]}, "run_times": {"this_property": ["r²SCAN single point with band energies, 10 runs (8 atoms, 400 k-points, spin-polarised): from 24 s (bands at 110 k-points) to 64 s (bands at 817 k-points) on 16 vCPUs (AMD EPYC), summing to 6.0 min.", "BoltzTraP2, band interpolation and Boltzmann transport, 5 runs (8 atoms): from 4 s (17 bands, 45 irreducible k-points) to 21 s (18 bands, 1,634 irreducible k-points) on 4 vCPUs (AMD EPYC), summing to 43 s.", "Together these used 1.7 vCPU-hours."]}}